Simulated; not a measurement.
{"formula": "NaH2PO4·2H2O", "space_group": "P2_12_12_1", "property": "effective masses", "method": {"name": "r²SCAN without spin–orbit coupling or phonons, as the bare bands' conductivity masses, averaged over each edge's carriers at 300 K", "program": "The DFT code and BoltzTraP2 26.3.1", "known_error": "We have no test on bands as narrow as its holes', whose masses depend strongly on the functional, and whose real carriers often hop as small polarons, while in our tests the electrons' masses of 12 semiconductors were 8% off HSE06's."}, "notes": ["A carrier's mass is the harmonic mean over directions.", "The distance to the next band is the least at one k-point, among the states within 0.1 eV of the edge.", "A density-of-states mass gives the effective density of states at 300 K, and can lie under the conductivity mass where a band isn't parabolic.", "The remaining notes are on the crystal's structure and ground state.", "The gap in r²SCAN is typically 20 to 30% too narrow, by our tests."], "values": {"electron_mass_mₑ": 0.54, "electron_masses_by_direction_mₑ": {"along a": 0.52, "along b": 0.54, "along c": 0.55}, "electron_density_of_states_mass_mₑ": 0.53, "effective_density_of_conduction_states_at_300_K_per_cm3": 9.8e+18, "conduction_bottom_at": "Γ", "distance_to_the_next_conduction_band_eV": 1.05, "hole_mass_mₑ": 24, "hole_masses_by_direction_mₑ": {"along b": 17, "along a": 30, "along c": 32}, "hole_density_of_states_mass_mₑ": 15, "effective_density_of_valence_states_at_300_K_per_cm3": 1.5e+21, "valence_top_at": "Γ", "distance_to_the_next_valence_band_eV": 0.0}, "structure": {"cell": {"a": 6.548, "b": 7.183, "c": 11.259}, "sites": [["Na", "4a", 0.2175, 0.1091, 0.4216], ["H", "4a", 0.0143, 0.4347, 0.3766], ["H", "4a", 0.0159, 0.0959, 0.6518], ["H", "4a", 0.0936, 0.4713, 0.5039], ["H", "4a", 0.1244, 0.6495, 0.2556], ["H", "4a", 0.1427, 0.4709, 0.1802], ["H", "4a", 0.2252, 0.2654, 0.9669], ["P", "4a", 0.0419, 0.7839, 0.6517], ["O", "4a", 0.0236, 0.3785, 0.4554], ["O", "4a", 0.0452, 0.5453, 0.2264], ["O", "4a", 0.0528, 0.7741, 0.7847], ["O", "4a", 0.0687, 0.9872, 0.6022], ["O", "4a", 0.1823, 0.2204, 0.8846], ["O", "4a", 0.1977, 0.6653, 0.5861]], "relaxed_in": "r²SCAN", "starting_structure": "a measured one from the Crystallography Open Database"}, "ground_state": {"method": "r²SCAN", "program": "dft", "energy_above_hull_meV_per_atom": 0, "magnetic_order": "none"}, "run_times": {"this_property": ["r²SCAN single point with band energies, 5 runs (56 atoms, 18 k-points): from 21 s (bands at 28 k-points) to 2.2 min (bands at 320 k-points) on 16 vCPUs (AMD EPYC), summing to 5.7 min.", "BoltzTraP2, band interpolation and Boltzmann transport (56 atoms, 11 bands, 170 irreducible k-points): 6 s on 4 vCPUs (AMD EPYC).", "Together these used 92 vCPU-minutes."]}}